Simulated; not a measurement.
{"formula": "MgRuSn4", "space_group": "I4/mcm", "property": "Seebeck coefficient against doping and temperature", "of": {"carriers": "electrons"}, "method": {"name": "Boltzmann equation at a constant relaxation time, on HSE06's bands with spin–orbit coupling, as our own script fitted them to its levels and r²SCAN's", "program": "The DFT code and BoltzTraP2 26.3.1", "known_error": "In our tests on five undoped semimetals at 300 K, it had the wrong sign in two, and missed the measured coefficients by 8 to 79 μV/K, while it gave another, Fe₂VAl, a false gap of about 1 eV. In later tests with the DFT code on ScAs and WSi₂, whose bands overlap by over 1 eV, it had the right signs, and missed their small coefficients by up to 7 μV/K. Our only test on a doped crystal whose bands overlap by over 0.1 eV in r²SCAN was Cu₃SbSe₄, which is really a semiconductor, and there it missed measured coefficients by up to 370 μV/K."}, "notes": ["BoltzTraP2 interpolated the bands from 626 k-points that symmetry leaves distinct, and misses further points near the edges by about 9 meV.", "Each mass is that of one parabolic band with as many electrons and the same conductivity or Seebeck coefficient. Those are of the electrons alone, and count the undoped crystal's own among them.", "The values without an axis are for grains of all orientations side by side.", "While one sign of carrier conducts, the coefficient depends on how the relaxation time changes with energy, and not on its length. The second set of values has scattering in proportion to the density of states, which in doped crystals missed measurements by more, nearly always falling short, and sometimes had the wrong sign. Among undoped semimetals it had the measured sign in CoSi, NbP, NbAs, TaAs and ScAs, but on r²SCAN's bands not in Fe₂VAl.", "Doping only moves the Fermi level in the static crystal's bands, which is crude at 10²¹ per cm³. Phonon drag and polarons are left out, and whether the crystal can be so doped or so heated isn't calculated."], "caution": "Some of these results are doubtful; see the notes after them.", "structure": {"cell": {"a": 6.779, "c": 11.301}, "sites": [["Mg", "4c", 0, 0, 0], ["Ru", "4a", 0, 0, 0.25], ["Sn", "16l", 0.1546, 0.6546, 0.1398]], "relaxed_in": "r²SCAN", "starting_structure": "a measured one from the Crystallography Open Database"}, "values": {"net_doping_per_cm3": [1e+18, 1e+19, 1e+20, 1e+21], "seebeck_coefficient_microvolt_per_K": {"300 K": [6, 6, 3, -20], "600 K": [3, 3, 1, -20], "900 K": [1, 1, -1, -16]}, "seebeck_coefficient_with_scattering_by_density_of_states_microvolt_per_K": {"300 K": [62, 62, 63, 15], "600 K": [85, 85, 86, 68], "900 K": [85, 85, 88, 93]}, "seebeck_coefficient_by_axis_microvolt_per_K": {"a": {"300 K": [-16, -16, -17, -18], "600 K": [-23, -23, -25, -33], "900 K": [-26, -27, -29, -42]}, "c": {"300 K": [15, 15, 11, -21], "600 K": [13, 13, 10, -14], "900 K": [11, 11, 10, -5]}}, "conductivity_over_relaxation_time_1e18_per_ohm_m_s": {"300 K": [140, 140, 140, 150], "600 K": [150, 150, 150, 160], "900 K": [160, 160, 160, 170]}, "conductivity_over_relaxation_time_by_axis_1e18_per_ohm_m_s": {"a": {"300 K": [61, 61, 63, 75], "600 K": [62, 62, 63, 75], "900 K": [64, 64, 65, 75]}, "c": {"300 K": [290, 290, 290, 310], "600 K": [330, 330, 330, 330], "900 K": [360, 360, 350, 350]}}, "undoped_seebeck_coefficient_microvolt_per_K": {"300 K": 6, "600 K": 3, "900 K": 1}, "undoped_seebeck_coefficient_with_scattering_by_density_of_states_microvolt_per_K": {"300 K": 62, "600 K": 85, "900 K": 85}, "undoped_seebeck_coefficient_by_axis_microvolt_per_K": {"a": {"300 K": -16, "600 K": -23, "900 K": -26}, "c": {"300 K": 15, "600 K": 13, "900 K": 11}}, "undoped_conductivity_over_relaxation_time_1e18_per_ohm_m_s": {"300 K": 140, "600 K": 150, "900 K": 160}, "undoped_conductivity_over_relaxation_time_by_axis_1e18_per_ohm_m_s": {"a": {"300 K": 61, "600 K": 62, "900 K": 64}, "c": {"300 K": 290, "600 K": 330, "900 K": 360}}, "undoped_carriers_of_each_sign_per_cm3": {"300 K": 5e+20, "600 K": 5.6e+20, "900 K": 6.4e+20}, "fermi_level_above_the_conduction_band_bottom_eV": {"300 K": [0.38, 0.38, 0.39, 0.46], "600 K": [0.36, 0.36, 0.37, 0.45], "900 K": [0.33, 0.33, 0.34, 0.43]}, "conductivity_mass_in_electron_masses": {"300 K": [0.23, 0.23, 0.24, 0.28], "600 K": [0.25, 0.26, 0.26, 0.32], "900 K": [0.3, 0.3, 0.3, 0.36]}, "seebeck_mass_in_electron_masses": {"300 K": [1.3, 1.3, 1.5, 1.9], "600 K": [1.3, 1.3, 1.4, 1.6], "900 K": [1.3, 1.3, 1.3, 1.4]}, "highest_power_factor_over_relaxation_time_1e10_W_per_m_K2_s": {"300 K": 6.3, "600 K": 6.2, "900 K": 4.4}, "doping_at_that_power_factor_per_cm3": {"300 K": 1e+21, "600 K": 1e+21, "900 K": 1e+21}, "seebeck_coefficient_at_that_power_factor_microvolt_per_K": {"300 K": -20, "600 K": -20, "900 K": -16}, "overlap_of_these_bands_eV": 0.61}, "ground_state": {"method": "r²SCAN", "program": "dft", "energy_above_hull_meV_per_atom": 0, "magnetic_order": "none"}, "notes_on_the_results": {"notes": ["The bands are r²SCAN's, corrected by a fit to HSE06's own levels at 47 k-points. Near the edges the fit misses a point that is left out of it by about 10 meV, on average.", "The bands have an overlap of 0.61 eV, against an overlap of 0.56 eV in r²SCAN with spin–orbit coupling. A narrow gap or an overlap can change much with the method, and these results with it. HSE06 was made self-consistent on a thin k-mesh, which can widen a narrow gap by about 0.05 eV.", "Within 0.3 eV of their bottom, the conduction bands have minima at a point near k = (0.22, 0, 0) (4 valleys). Here k is in the reciprocal axes of the conventional cell. Valleys with a barrier of under 15 meV between them count as one.", "If the real crystal has a gap, even HSE06 may leave it too narrow or closed, since the structure was relaxed without one, which can move the bonds that set it.", "The undoped crystal's own electrons and holes change the coefficient by 10 μV/K or more up to 10²¹ per cm³ at 300 K, up to 10²¹ at 600 K and up to 10²¹ at 900 K, and the second set's often at heavier doping and lower temperature too. Those values, of which some even have their sign reversed, hang on the overlap, and on giving electrons and holes the same relaxation time.", "The undoped values hang on the overlap, and the coefficient above all on the assumption that electrons and holes have the same relaxation time.", "The highest power factor is sought among the dopings of 10¹⁷ to 10²¹ per cm³ that give the coefficient the carriers' own sign, and leave the Fermi level within 0.5 eV of the overlap. At 300, 600 and 900 K it is still rising at one of those limits. At 300, 600 and 900 K its coefficient is under 100 μV/K in size, so the carriers' own conduction of heat would leave a poor thermoelectric."]}, "run_times": {"this_property": ["r²SCAN+SOC single point with band energies, 13 runs (12 atoms, 200 k-points): from 19 s (bands at 4 k-points) to 57 s (bands at 85 k-points) on 16 vCPUs (AMD EPYC), summing to 8.2 min.", "Gaussian-process model of a hybrid's correction to the bands, 4 runs: 2 to 3 s each on 4 vCPUs (AMD EPYC), summing to 11 s.", "HSE06+SOC single point with band energies, 4 runs (12 atoms, 16 k-points, light settings): from 8.2 min (bands at 9 k-points) to 16 min (bands at 12 k-points) on 16 vCPUs (AMD EPYC), summing to 46 min.", "BoltzTraP2, band interpolation and Boltzmann transport (12 atoms, 10 bands, 626 irreducible k-points): 16 s on 4 vCPUs (AMD EPYC).", "BoltzTraP2, band interpolation and search for valleys (12 atoms, 10 bands, 626 irreducible k-points): 12 s on 4 vCPUs (AMD EPYC).", "Together these used 14 vCPU-hours."]}}